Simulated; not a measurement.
{"formula": "Ag2TeO3", "space_group": "P2_1/c", "property": "lattice thermal conductivity", "of": {"temperature_K": 300}, "method": {"name": "the phonons' Boltzmann equation with three-phonon, four-phonon and isotope scattering, and wave-like tunnelling between branches, on forces from r²SCAN", "program": "The DFT code, phono3py 4.13 and FourPhonon 1.3, with our own scripts for the force constants", "known_error": "In our tests near 300 K, some in PBEsol, crystals that were too anharmonic for this method or had imaginary modes came out at 0.3 to 4 times the measured value."}, "notes": ["An element's sites are numbered in the order in which the structure lists them.", "Wavevectors q are in the reciprocal axes of the conventional cell.", "The values leave out spin–orbit coupling.", "The remaining notes are on the crystal's structure and ground state.", "r²SCAN puts Cu's and Ag's filled d levels too high, so such a compound's gap is typically 0.8 to 1.5 eV too narrow, and can close."], "caution": "Some of these results are doubtful; see the notes after them.", "structure": {"cell": {"a": 4.912, "b": 10.467, "c": 7.149, "beta": 93.43}, "sites": [["Ag", "4e", 0.2635, 0.0737, 0.3861], ["Ag", "4e", 0.2625, 0.7521, 0.8867], ["Te", "4e", 0.2427, 0.0978, 0.8642], ["O", "4e", 0.1409, 0.611, 0.6277], ["O", "4e", 0.2424, 0.531, 0.1799], ["O", "4e", 0.2753, 0.2377, 0.6997]], "relaxed_in": "r²SCAN", "starting_structure": "a measured one from the Crystallography Open Database"}, "values": {"conductivity_W_per_m_K": null}, "ground_state": {"method": "r²SCAN", "program": "dft", "energy_above_hull_meV_per_atom": 32, "magnetic_order": "none"}, "notes_on_the_results": {"notes": ["The conductivity isn't settled, since at 300 K the calculated widths of its phonons are on average 16.5% of their frequencies, counting none as over 100%, and we trust this perturbation theory only up to 8%. Without four-phonon scattering, whose calculated rates are unsure once they are so high, the mean width would be 10.7%. The fitted force constants give no imaginary phonon.", "The solution itself came to 0.57 W/(m K), as a mean over directions. That and the figures below may be far off, and count as no values. In our tests, crystals that were too anharmonic mostly came out at 0.4 to 0.9 times their measured conductivities, but CuI at 4 times. The force constants were fitted to the forces in 70 randomly displaced supercells, with Born charges found by perturbation theory with r²SCAN.", "By direction, the solution came to 0.62 W/(m K) along a, 0.56 along b and 0.54 along c, and its principal values are 0.46, 0.56 and 0.69. The lowest lies 34° from the normal to a and b.", "The heat capacity is 2.34 MJ/(m³ K). In displacements as large as classical thermal motion's, the cubic forces are 20% of the harmonic ones. The strongest bonds set that figure, which says little of a loosely held atom. Over all the modes, most of which carry little heat, the phonons' widths are on average 16.5% of their frequencies, and would be 10.7% without four-phonon scattering. Four-phonon collisions make 29% of the scattering of those that carry the heat.", "Half of the heat is carried by phonons below 37 cm⁻¹, and nine tenths below 620, in a spectrum that reaches 709 and whose widest gap runs from 375 to 599. Half is carried by free paths of over 0.71 nm, in modes that hold 3.6% of the heat capacity. Half is carried by phonons that are faster than 1.1 km/s, and half by those that live longer than 0.86 ps. These medians follow whichever modes still carry the heat, so more scattering can raise them.", "By frequency, in steps of 100 cm⁻¹ from zero, the shares of the heat are 64, 16, 3, 6, 0, 0 and 12%. By branch, counted from the lowest at each wavevector, the first 6 carry 18, 21, 5, 3, 1 and 2%, and the other 66 together 50%.", "These are the 8 modes with the largest shares of the heat on this mesh of 225 wavevectors, each with its number of equivalent wavevectors, its frequency, speed and lifetime, and their joint share: branch 2 at q = (1/9, 0, 0), ×2, 10 cm⁻¹, 1.3 km/s, 22 ps, 3.8%; branch 2 at q = (0, 1/5, 1/5), ×4, 12 cm⁻¹, 1.3 km/s, 7.8 ps, 2.5%; branch 2 at q = (1/9, 1/5, 0), ×4, 12 cm⁻¹, 1.2 km/s, 6.9 ps, 1.8%; branch 1 at q = (0, 1/5, 0), ×2, 8 cm⁻¹, 1.2 km/s, 15 ps, 1.7%; branch 1 at q = (1/9, 0, 0), ×2, 9 cm⁻¹, 1.3 km/s, 11 ps, 1.7%; branch 2 at q = (0, 1/5, 0), ×2, 8 cm⁻¹, 1.3 km/s, 13 ps, 1.7%; branch 2 at q = (1/9, 1/5, −1/5), ×4, 16 cm⁻¹, 1.2 km/s, 6.0 ps, 1.5%; branch 1 at q = (1/9, 1/5, 0), ×4, 9 cm⁻¹, 0.96 km/s, 8.7 ps, 1.4%. The modes nearest Γ also stand for the longer waves that the mesh misses, so their shares, and those of the lowest frequencies, depend on the mesh. The four-phonon rates are sampled at random, so the lifetime and share of a mode that is scattered mostly that way can be far off.", "It would be 15% higher without four-phonon scattering, the same with one isotope of each element, and the same by relaxation times. Tunnelling between modes gives 70% of it, or 0.39 W/(m K), which is left out of the shares of the heat above. Our own correction for the longest sound waves, which phono3py's mesh samples poorly, gives 3% of the conductivity. In grains of 100 nm, whose walls scatter every phonon, it is 0.56 W/(m K), or 98% as much. That includes 0.39 W/(m K) of tunnelling, which was calculated again with the walls' scattering added to the modes' widths. Of the heat in those grains, tunnelling aside, half is carried below 44 cm⁻¹ and nine tenths below 621, and the lowest three branches carry 42%. With tunnelling, the conductivity within such a grain is 0.60 W/(m K) along a, 0.55 along b and 0.53 along c. Tunnelling isn't calculated again for the mean values without four-phonon scattering and with one isotope of each element, but is held at 0.39 W/(m K).", "By the fitted force constants, the lowest optical mode at Γ is 25 cm⁻¹, with 75% of its kinetic energy on Ag (59% on Ag2 and 16% on Ag1) and 17% on Te; and the lowest mode of the waves that double the cell, at q = (0, 1/2, 0), is 18 cm⁻¹, moving the atoms mostly along c, with 62% of its kinetic energy on Ag (36% on Ag2 and 26% on Ag1), 27% on Te and 11% on O. Under 40 cm⁻¹ the fit can be off by tens of cm⁻¹, and can hide a weak instability. A mode can be low because its atoms are heavy, so these shares needn't show which atom is held most loosely.", "At 300 K its phonons are strongly damped. Heat then also shifts their frequencies, which is left out, and can change the value by a third or more.", "A separate calculation of its harmonic spectrum, by frozen waves, found no imaginary mode at its own wavevectors."]}, "run_times": {"this_property": ["Drawing of randomly displaced supercells: 2 s on 4 vCPUs (Intel Xeon).", "r²SCAN single point, 64 runs: from 6 s (72 atoms, 4 k-points) to 78 s (120 atoms, 6 k-points) on 16 vCPUs, summing to 24 min.", "r²SCAN single point, 10 runs: from 16 s (72 atoms, 3 k-points) to 36 s (120 atoms, 1 k-point) on 4 vCPUs (AMD EPYC), summing to 5.0 min.", "r²SCAN DFPT permittivity and Born charges with their ground state (24 atoms, 48 k-points, further k-points of its own for the field's response): 29 s on 16 vCPUs (AMD EPYC).", "phono3py and FourPhonon, phonon Boltzmann transport with three-phonon scattering and randomly sampled four-phonon processes, after a fit of force constants to given forces (24 atoms, 225 three-phonon q-points): 6.2 min on 16 vCPUs (AMD EPYC).", "Together these used 8.5 vCPU-hours."]}}